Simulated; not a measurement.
{"formula": "Bi2(SO4)3", "space_group": "R-3", "property": "vacancy", "of": {"defect": "S vacancy", "charge": 0}, "method": {"name": "r²SCAN supercell, relaxed in a fixed cell", "program": "dft", "known_error": "In 25 pure metals the vacancy's energy was 0.3 eV from the measured one on average and up to 1.1 eV off, and five vacancies other than O's in compounds with a gap were 0.2 to 1.1 eV too low; no alloy or metallic compound was checked, and of magnetic compounds only two oxides, whose O vacancies were 0.3 and 0.9 eV too high."}, "notes": ["Only the neutral defect was calculated, though in a crystal with a gap a charged one may cost less.", "The values leave out spin–orbit coupling.", "The remaining notes are on the crystal's structure and ground state.", "With spin–orbit coupling a gap in r²SCAN is usually too narrow, so it needn't be nearer the real one than the gap without."], "structure": {"cell": {"a": 9.114, "c": 24.011}, "sites": [["Bi", "6c", 0, 0, 0.1417], ["Bi", "6c", 0, 0, 0.3501], ["S", "18f", 0.0068, 0.2849, 0.7489], ["O", "18f", 0.006, 0.787, 0.1949], ["O", "18f", 0.0263, 0.2213, 0.0848], ["O", "18f", 0.0662, 0.4971, 0.0619], ["O", "18f", 0.091, 0.2215, 0.7105]], "relaxed_in": "r²SCAN", "starting_structure": "a calculated one from the Alexandria database"}, "values": {"formation_energy_with_its_atom_put_in_its_element_eV": null, "element_as": null, "change_of_net_moment_muB": null}, "ground_state": {"method": "r²SCAN", "program": "dft", "energy_above_hull_meV_per_atom": 25, "magnetic_order": "none"}, "notes_on_the_results": {"notes": ["Its energy isn't settled. Of the 105 atoms over 5.1 Å away, it moves 11 by more than the 0.5 Å that is allowed. The largest such move is O's 0.93 Å, so the supercell may be too small for it, or the crystal unstable. In a supercell of 136 atoms that repeats every 13.2 Å, the calculation gave 8.31 eV for the vacancy, against orthorhombic S₈ (space group Fddd). The vacancy is set against the supercell relaxed without it, which lies 0.08 eV under the undistorted crystal. A lone vacancy's energy in this crystal may be very different, so nothing here counts as a value. A learned potential (PET-OMat) gave DFT its first guess. Ten further starting structures for DFT had a new bond or two between the vacancy's anions, or one anion moved into the empty site. One of the first kind gave the lowest form. Its lead over the other forms may include the crystal's own gain.", "The remaining notes are on the crystal's structure and ground state.", "The crystal lies 25 meV per atom above another structure of this formula, one from the Materials Project in space group C2/c.", "Without spin–orbit coupling, a wide gap in r²SCAN of an oxide of Bi is typically within about 10% of the measured edge of absorption."]}, "run_times": {"this_property": ["The learned potential PET-OMat, relaxations of a supercell with a vacancy (135 atoms, 1 defect position): 8.8 min on 16 vCPUs (AMD EPYC).", "r²SCAN relaxation in a fixed cell, 17 runs (4 k-points): from 2.2 min (135 atoms, 19 steps) to 7.9 min (135 atoms, spin-polarised, 22 steps) on 16 vCPUs (AMD EPYC), summing to 82 min.", "r²SCAN single point, 29 runs: from 44 s (135 atoms, 4 k-points) to 4.3 min (135 atoms, 4 k-points, spin-polarised) on 16 vCPUs (AMD EPYC), summing to 47 min.", "r²SCAN single point (34 atoms, 32 k-points): 19 s on 4 vCPUs (AMD EPYC).", "Together these used 37 vCPU-hours.", "Its runs, timed or not, include those on the perfect crystal, but not any shared ones behind its element's energy."]}}